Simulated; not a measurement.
{"formula": "TiRu", "space_group": "Pm-3m", "property": "relaxed structure and ground state", "method": {"name": "AM05", "program": "VASP 6.6.1", "in_general": "The crystal is relaxed with density functional theory in VASP, a plane-wave PAW code, using AM05, a GGA functional, with spin. DFT starts from a learned potential's guess (PET-MAD or PET-OMat) where that lies near the starting structure, and from the starting structure too where the guess goes far. A few collinear magnetic orders are tried wherever a moment survives, and the relaxation keeps the starting symmetry unless such an order lowers it. All this is at 0 K, for perfectly ordered crystals, without zero-point energy, spin–orbit coupling, a Hubbard U or long-range dispersion forces. VASP gives the energies, forces and stresses, and our own optimiser moves the atoms and the cell, with the stress corrected for the finite cutoff."}, "structure": {"cell": {"a": 3.042}, "sites": [["Ti", "1a", 0, 0, 0], ["Ru", "1b", 0.5, 0.5, 0.5]], "relaxed_in": "AM05", "starting_structure": "a measured one from the Crystallography Open Database", "before_relaxation": {"space_group": "Pm-3m", "cell": {"a": 3.07}, "sites": [["Ti", "1a", 0, 0, 0], ["Ru", "1b", 0.5, 0.5, 0.5]]}}, "values": {"volume_Å3_per_atom": 14.08, "density_g_per_cm3": 8.78, "formation_energy_eV_per_atom": -0.735, "band_gap_eV": 0.0, "magnetic_order": "none"}, "measured": ["Measured at an unlisted temperature: a = 3.070 Å (Russian Metallurgy, page 155, 1973; COD 1537946). The relaxed volume is 2.7% smaller."], "notes_on_the_results": {"notes": ["Relaxed TiRu: space group Pm-3m, 2 atoms in the primitive cell, 14.08 Å³ per atom, 8.78 g/cm³", "Neighbours: Ti has 8 Ru at 2.63 Å and 6 Ti at 3.04 Å. Ru has 8 Ti at 2.63 Å and 6 Ru at 3.04 Å.", "Formation energy: −0.735 eV per atom, from ω-Ti (space group P6/mmm; AM05 puts this form 16 meV per atom lower than hcp Ti) and hcp Ru (space group P6_3/mmc).", "Magnetism: no moments. No lower state came from starting with parallel spins.", "Band gap (AM05): none, so it is a metal. Its electrons could fill whole bands, but these overlap the next by at least 1.70 eV. The density of states at the Fermi level, averaged over about 0.1 eV, is 0.25 per eV per atom."]}, "run_times": {"this_calculation": ["VASP, AM05 single point, 3 runs (2 atoms, light settings): from 12 s (256 k-points, spin-polarised) to 15 s (1,372 k-points, spin-polarised) on 16 vCPUs (AMD EPYC), summing to 39 s.", "The learned potential PET-OMat, finite-difference Hessian to precondition DFT's relaxation, 2 runs (2 atoms): 12 to 13 s each on 4 vCPUs (AMD EPYC).", "VASP, AM05 relaxation, 2 runs (2 atoms, 3 steps): 30 s (1,458 k-points) and 38 s (4,000 k-points) on 16 vCPUs (AMD EPYC).", "VASP, AM05 single point with band energies (2 atoms, 1,458 k-points, bands at 140 k-points): 25 s on 16 vCPUs (AMD EPYC).", "Together these used 37 vCPU-minutes."]}}